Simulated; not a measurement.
{"formula": "Nb2SnC", "space_group": "P6_3/mmc", "property": "the elastic constants, and the bulk, shear and Young's moduli, in a hybrid", "method": {"name": "small strains in a hybrid, starting from the crystal as relaxed in r²SCANh", "program": "dft", "run_in": "r²SCANh", "as_run": ["The DFT code strained the relaxed crystal in r²SCANh. Its stresses are corrected for a coarse k-mesh by runs of r²SCAN. r²SCAN has next to no gap there, so a second coarse mesh checks that correction. With unscreened exchange a metal's shear constants may be further off."], "in_general": "The crystal is strained slightly along each independent direction, in the hybrid that relaxed it and its own magnetic order. Each cell's atoms are relaxed on a coarse k-mesh, and r²SCAN's change of stress on a fine one corrects for that, except in a magnetic or correlated insulator, or where a strain nearly closes r²SCAN's gap. The moduli are Hill's means at 0 K. The DFT code relaxes the crystal and each strained cell's atoms, and gives the stresses. Our own scripts combine them and fit the constants.", "caveats": ["Those differ slightly, which adds to the error of any difference between the runs, and can by itself fail a check."]}, "caution": "Some of these results are doubtful; see the notes after them.", "structure": {"cell": {"a": 3.257, "c": 13.719}, "sites": [["Nb", "4f", "1/3", "2/3", 0.5828], ["Sn", "2c", "1/3", "2/3", 0.25], ["C", "2a", 0, 0, 0]], "relaxed_in": "r²SCANh", "starting_structure": "a calculated one from the Materials Project"}, "values": {"bulk_modulus_in_GPa": 180, "shear_modulus_in_GPa": 92, "Young's_modulus_in_GPa": 235}, "notes_on_the_results": {"notes": ["The DFT code strained the relaxed crystal in r²SCANh. Its stresses are corrected for a coarse k-mesh by runs of r²SCAN. r²SCAN has next to no gap there, so a second coarse mesh checks that correction. With unscreened exchange a metal's shear constants may be further off.", "Elastic constants in GPa (atoms relaxed under strains of about 2%, x along a and y in the plane of a and b): C₁₁ = 276, C₁₂ = 106, C₁₃ = 143, C₃₃ = 289, C₄₄ = 119.", "A polycrystal, by Hill's mean: bulk modulus 180 GPa, shear modulus 91.9 GPa, Young's modulus 235 GPa, Poisson's ratio 0.28.", "With 243 k-points on the coarse mesh in place of 128, the bulk and shear moduli are 180 and 90.4 GPa, and single strains' stiffnesses move by up to 4%.", "Held at r²SCANh's lattice and not its own, and with its atoms relaxed, r²SCAN gives a bulk modulus of 180 GPa and a shear modulus of 86.5 GPa."], "on_the_method": {"caveats": ["With 243 k-points on the coarse mesh in place of 128, the bulk and shear moduli are 180 and 90.4 GPa, and single strains' stiffnesses move by up to 4%."]}}, "run_times": {"this_calculation": ["r²SCAN relaxation in a fixed cell for the elastic constants, 5 runs (8 atoms, 2,205 k-points): from 12 s (3 steps) to 1.7 min (5 steps) on 16 vCPUs (AMD EPYC), summing to 3.6 min.", "r²SCANh relaxation in a fixed cell for the elastic constants, 4 runs (8 atoms, 128 k-points): from 50 s (3 steps) to 3.6 min (4 steps) on 16 vCPUs, summing to 7.9 min.", "r²SCAN single point for the elastic constants, 8 runs (8 atoms): from 4 s (128 k-points) to 9 s (243 k-points) on 4 vCPUs, summing to 49 s.", "r²SCAN single point for the elastic constants, 2 runs (8 atoms, 2,205 k-points): 12 to 13 s each on 4 vCPUs (AMD EPYC).", "r²SCAN single point for the elastic constants, 2 runs (8 atoms, 2,205 k-points): 13 to 18 s each on 16 vCPUs (AMD EPYC).", "r²SCANh single point for the elastic constants, 4 runs (8 atoms, 243 k-points): 26 s to 3.9 min each on 16 vCPUs, summing to 6.3 min.", "Together these used 5.0 vCPU-hours."]}}